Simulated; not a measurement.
{"formula": "CaYbInSe4", "space_group": "Pnma", "property": "band gap", "method": {"name": "HSE06, without phonons or spin–orbit coupling", "program": "dft", "known_error": "In our tests HSE06 gave no result for about one crystal in 500."}, "notes": ["The remaining notes are on the crystal's structure and ground state.", "r²SCAN binds trivalent Yb too weakly, by about 0.6 eV for each Yb atom beyond its usual error, and divalent YbCl₂ by 0.4, in our tests against measurement. It also puts Yb's filled 4f levels too high, which narrows the gap of a compound of divalent Yb or closes it.", "The ground state's band edges weren't searched for again with spin–orbit coupling, so its gap with that may be too wide. The ground state's two gaps alone don't show whether spin–orbit coupling has inverted the bands.", "Beside the open 4f shell of trivalent Ce, Eu or Yb, the gap in r²SCAN+rVV10 usually opens at the 4f levels, and was 4 to 8 times too narrow in our tests on five oxides.", "r²SCAN+rVV10 can choose the wrong magnetic order, or give one to a crystal that really has none."], "structure": {"cell": {"a": 14.218, "b": 8.276, "c": 6.855}, "sites": [["Ca", "4c", 0.2325, 0.25, 0.4937], ["Yb", "4a", 0, 0, 0], ["In", "4c", 0.4091, 0.25, 0.9091], ["Se", "4c", 0.0742, 0.25, 0.7621], ["Se", "4c", 0.413, 0.25, 0.2805], ["Se", "8d", 0.1656, 0.5056, 0.232]], "relaxed_in": "r²SCAN+rVV10", "starting_structure": "a calculated one from the Materials Project"}, "values": {"band_gap_eV": null}, "ground_state": {"method": "r²SCAN+rVV10", "program": "dft", "energy_above_hull_meV_per_atom": 43, "band_gap_eV": 0.13, "band_gap_with_spin_orbit_eV": 0.07, "magnetic_order": "antiferromagnetic"}, "notes_on_the_results": {"notes": ["HSE06 gave no result. The run of HSE06 didn't finish."]}, "run_times": {"this_property": ["HSE06 single point with band energies, unfinished (56 atoms, 4 k-points, bands at 2 k-points, spin-polarised): 10 h on 32 vCPUs (AMD EPYC)."]}}